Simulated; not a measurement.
{"formula": "K3InC12O12F18", "space_group": "P-3", "property": "effective masses", "method": {"name": "r²SCAN without spin–orbit coupling or phonons, as the bare bands' conductivity masses, averaged over each edge's carriers at 300 K", "program": "The DFT code and BoltzTraP2 26.3.1"}, "notes": ["A carrier's mass is the harmonic mean over directions.", "The distance to the next band is the least at one k-point, among the states within 0.1 eV of the edge.", "A density-of-states mass gives the effective density of states at 300 K, and can lie under the conductivity mass where a band isn't parabolic.", "Values are capped at 50 mₑ. A heavier mass is only rough, and the interpolation's noise can make it far too light.", "The remaining notes are on the crystal's structure and ground state.", "The gap in r²SCAN is typically 20 to 30% too narrow, by our tests."], "caution": "Some of these results are doubtful; see the notes after them.", "structure": {"cell": {"a": 10.027, "c": 7.474}, "sites": [["K", "1a", 0, 0, 0], ["K", "2d", "1/3", "2/3", 0.4319], ["In", "1b", 0, 0, 0.5], ["C", "6g", 0.0506, 0.4019, 0.8092], ["C", "6g", 0.0719, 0.3136, 0.6511], ["O", "6g", 0.0357, 0.1768, 0.6925], ["O", "6g", 0.1153, 0.3805, 0.5078], ["F", "6g", 0.0781, 0.3599, 0.9687], ["F", "6g", 0.0964, 0.6268, 0.1887], ["F", "6g", 0.1421, 0.5544, 0.7929]], "relaxed_in": "r²SCAN", "starting_structure": "a calculated one from the Materials Cloud three-dimensional crystals database, as copied in the data set Massive Atomic Diversity"}, "values": {"electron_mass_mₑ": 38, "electron_masses_by_direction_mₑ": {"in the ab plane": 34, "along c": "over 50"}, "electron_density_of_states_mass_mₑ": 18, "effective_density_of_conduction_states_at_300_K_per_cm3": 1.9e+21, "conduction_bottom_at": "M", "distance_to_the_next_conduction_band_eV": 0.0, "hole_mass_mₑ": 38, "hole_masses_by_direction_mₑ": {"in the ab plane": 33, "along c": "over 50"}, "hole_density_of_states_mass_mₑ": 22, "effective_density_of_valence_states_at_300_K_per_cm3": 2.7e+21, "valence_top_at": "M", "distance_to_the_next_valence_band_eV": 0.0}, "ground_state": {"method": "r²SCAN", "program": "dft", "energy_above_hull_meV_per_atom": 160, "magnetic_order": "none"}, "notes_on_the_results": {"notes": ["Electrons, whose edge lies at M: 33.8 mₑ in the ab plane and 52 along c, with a harmonic mean of 38.2. Their density-of-states mass, with all bands and valleys, is 17.8 mₑ. At the edge's own wavevector, the next band lies 0.05 eV higher. Among the states within 0.1 eV of the edge, that vertical distance falls to zero.", "Holes, whose edge lies at M: 33.3 mₑ in the ab plane and 55 along c, with a harmonic mean of 38.4. Their density-of-states mass, with all bands and valleys, is 22.4 mₑ. At the edge's own wavevector, the next band lies 0.05 eV lower. Among the states within 0.1 eV of the edge, that vertical distance falls to zero.", "A check of the slopes at some points suggests that the interpolation makes the electrons about 8% too heavy.", "A check of the slopes at some points suggests that the interpolation makes the holes about 13% too heavy."], "on_the_method": {"known_error": "We have no test on bands as narrow as its electrons' and holes', whose masses depend strongly on the functional, and whose real carriers often hop as small polarons."}}, "run_times": {"this_property": ["r²SCAN single point with band energies, 4 runs (46 atoms, 18 k-points): from 12 s (bands at 20 k-points) to 2.1 min (bands at 320 k-points) on 16 vCPUs (AMD EPYC), summing to 4.8 min.", "r²SCAN single point with band energies (46 atoms, 18 k-points, bands at 1 k-point): 18 s on 4 vCPUs (Intel Xeon).", "BoltzTraP2, band interpolation and Boltzmann transport (46 atoms, 14 bands, 65 irreducible k-points): 4 s on 4 vCPUs (AMD EPYC).", "Together these used 79 vCPU-minutes."]}}